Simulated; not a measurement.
{"fragment": "CC(O)O", "formula": "C2O2", "face": "Mo(321)", "about": "Part of a network of reactions for the thermal atomic layer deposition of Mo on itself. The slab was cut from the crystal at rev-vdW-DF2's lattice (a = 3.149 Å), and is 8.2 Å thick, with its lowest 45% of atoms held. It has narrow (110) terraces, between close-packed steps. In rev-vdW-DF2's tests of this slab with Cl, CO and an adatom, a finer k-mesh than the energies' moved an energy of adsorption by up to 0.02 eV (0.9%), a wider cell (where the site was the same) by 0.010 eV (0.5%), and more held layers by 0.007 eV (0.4%), where the percentages are of those energies' mean size.", "method": "Plane-wave PAW DFT. rev-vdW-DF2 made the structures and vibrations, from starts that learned potentials proposed, and r²SCAN+rVV10, optB88-vdW and RPBE are single points on those structures. optB88-vdW is close kin to rev-vdW-DF2, so their agreement shows little, and RPBE has no dispersion, so it binds large fragments too weakly. A star marks what is adsorbed. Each fragment is alone in its cell on a clean face, where a film that grows is crowded and rough. Energies are electronic, with no zero-point energy unless they say so. The slab is Mo66, with its lowest 30 atoms held, in a cell of 1.11 nm² by 25 Å, with a dipole correction. Its k-mesh is 2×2 shifted for structures and 3×3 for energies, which are extrapolated from a Gaussian smearing of 0.2 eV. Each energy had a search for lower electronic states. rev-vdW-DF2's also tested for a magnet, and the other methods have spin only where it found one. Free molecules and solids were relaxed in rev-vdW-DF2 too, in cells and meshes of their own, and each method has one cutoff for them and the slab. Atoms count as bonded within 1.22 times the sum of their covalent radii plus 0.1 Å, and hollows of different stacking aren't told apart. Wavenumbers are with the slab held still, so by the reduced mass the stretch of a bond to one of its atoms is too low, by up to about half where that atom is much the lighter.", "search": "The learned potential PET-MAD relaxed 112 starts, which were made by docking it at random sites. It then tried 64 changes to the lowest. Another learned potential relaxed 144 more starts. DFT relaxed 5 of the proposed structures.", "known_errors": ["Against 9 binding energies of H, O and small molecules on Ru, Rh and Ir, derived from measurements, the mean absolute error was 0.33 eV (29% of the mean size) in rev-vdW-DF2, 0.49 (43%) in r²SCAN+rVV10, 0.33 (29%) in optB88-vdW and 0.29 (25%) in RPBE. In rev-vdW-DF2, all of them were too strong. RPBE's error is mostly that of NH₃ and two alkanes, which it binds too weakly or not at all. In rev-vdW-DF2, 7 differences between them of over 0.2 eV (0.61 on average) were 25% off, and 100% had the right sign. So rev-vdW-DF2 missed our pass mark (0.2 eV and 25%, with differences under 50% off and 85% right in sign). Trends between faces are barely tested. No measured case had a halogen, a precursor or a large ligand, or was on Mo or a compound.", "No measured case had B, Si, P, a bare cluster or a C–C scission, and the error in an energy of formation grows with each atom.", "A random 75 early fragments were searched again, about three times as hard and from another seed. In rev-vdW-DF2 that found a state over 0.1 eV lower (3% of a mean formation energy) in 6 of them, by at most 0.8 eV. The larger ones among them had had about 50 to 65 starts on PET-MAD, where later ones have 112."], "first_starts_that_became_something_else_on_PET-MAD": {"CCO* + O*": 8}, "formation_energy_eV": {"reaction": "2 CH4(g) + 2 H2O(g) → CC(O)O* + 6 H2(g)", "rev-vdW-DF2": 0.85, "r²SCAN+rVV10": 1.06, "optB88-vdW": 0.81, "RPBE": 2.2, "range": "1.39 eV, 113% of their mean size (0.25 eV without RPBE)", "signs": "agree"}, "in_rev-vdW-DF2": {"bonded": "C to 4 Mo; C to 1 Mo; O to 1 Mo; O to 2 Mo", "bonds_to_the_slab_Å": {"C1–Mo(s)": [2.15, 2.15, 2.22, 2.32], "C2–Mo(s)": [2.5], "O3–Mo(s)": [2.13], "O4–Mo(s)": [2.09, 2.35]}, "own_bonds_Å": {"C1–C2": 1.43, "C2–O3": 1.31, "C2–O4": 1.38}, "bader_charge_e": -1.96, "bader_charges_e": {"C1": -0.89, "C2": 1.14, "O3": -1.12, "O4": -1.08}, "work_function_eV": {"clean": 4.45, "with_it": 4.72}, "d_band_centre_of_the_bonded_atoms_when_clean_eV": -0.2, "largest_move_of_a_slab_atom_Å": 0.27, "wavenumbers_cm-1": "160 209 246 310 361 399 543 574 621 897 1134 1267", "poses_and_their_eV_above_it_on_the_structures_mesh": [["C to 4 Mo; C to 1 Mo; O to 1 Mo; O to 2 Mo", 0.0], ["C to 3 Mo (×2); O to 1 Mo (×2)", 0.06], ["C to 4 Mo; O to 2 Mo", 0.28]], "structure_Å": "C1 0.00 0.00 0.10; C2 -0.97 0.64 0.93; O3 -0.94 1.91 1.24; O4 -1.90 -0.20 1.51; Mo(s) 0.70 -1.30 -1.46; Mo(s) -1.35 0.63 -1.54; Mo(s) 1.61 1.16 -0.72; Mo(s) -1.28 -1.93 0.06; Mo(s) -0.47 3.07 -0.48; Mo(s) -3.43 -0.12 0.10"}, "run_times": ["a search for a fragment's poses with the learned potential PET-MAD (70 atoms): 314 s on 16 vCPUs (AMD EPYC).", "relaxations with a learned potential, and not DFT (70 atoms): 23 s on one shared H100.", "rev-vdW-DF2 relaxation of a slab, 6 runs (66 to 70 atoms): 29 to 222 s each on 16 vCPUs (AMD EPYC, Intel Xeon).", "rev-vdW-DF2 single point on a slab, with a search for lower electronic states, 4 runs (66 to 70 atoms): 16 to 362 s each on 16 vCPUs (AMD EPYC).", "r²SCAN+rVV10 single point on a slab, with a search for lower electronic states, 2 runs (66 to 70 atoms): 117 to 191 s each on 16 vCPUs (AMD EPYC).", "optB88-vdW single point on a slab, with a search for lower electronic states, 2 runs (66 to 70 atoms): 36 to 64 s each on 16 vCPUs (AMD EPYC).", "RPBE single point on a slab, with a search for lower electronic states, 2 runs (66 to 70 atoms): 34 to 64 s each on 16 vCPUs (AMD EPYC).", "rev-vdW-DF2 force constants of an adsorbate by finite differences in the DFT code (70 atoms): 441 s on 16 vCPUs (AMD EPYC)."]}